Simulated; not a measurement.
{"formula": "Mg2(BO3)F", "space_group": "Pnma", "property": "point defect", "of": {"defect": "Si on B's site"}, "method": {"name": "r²SCAN supercell at one k-point, searched from several starting structures in PBEsol, corrected for its size, and set against HSE06's band edges", "program": "VASP 6.6.1, with our DFT code for the band edges and the permittivity, and pydefect 0.10.1 for the correction"}, "notes": ["Charges from +1 to −1 were calculated, in a supercell of 112 atoms whose images lie 11.2 Å apart. There, at one mean-value k-point, away from Γ, VASP relaxed nine defect structures with PBEsol, and then, with r²SCAN, the best at each charge that the defect held. A relaxation stops, often at its first step in the second functional, once it is predicted to gain under 4 meV more in the first or 8 meV in the second, and that gain is counted. One that runs out of steps may have up to 50 meV left. The size correction (after Kumagai and Oba) uses a static permittivity of 5.9 to 9.1 by axis.", "The remaining notes are on the crystal's structure and ground state.", "The gap in r²SCAN is typically 20 to 30% too narrow, by our tests."], "caution": "Some of these results are doubtful; see the notes after them.", "values": {"host_band_gap_eV": 6.54, "stable_charges": [1, 0, -1], "transition_levels": [{"charges": "+1/0", "above_valence_band_eV": 3.53, "below_conduction_band_eV": 3.01}, {"charges": "0/-1", "above_valence_band_eV": 4.04, "below_conduction_band_eV": 2.5}], "formation_energy_with_fermi_level_at_valence_band_top_eV": {"+1": -1.17, "0": 2.36, "-1": 6.4}, "formation_energy_with_fermi_level_in_mid_gap_eV": 2.1, "growth_for_these_energies": {"favours_the_defect": "most", "chemical_potentials_from_elements_at_0_K_eV": {"Si": -0.52, "B": -0.12}, "in_equilibrium_with": ["solid Mg₃(BO₃)F₃ from the Materials Project", "solid Mg₅(BO₃)₃F from the Materials Project", "solid B₆O from the Materials Project", "solid MgO from the Materials Project", "solid Mg₅Si₂O₈F₂ from the Materials Project"]}, "unpaired_electrons": {"+1": 0, "0": 1, "-1": 0}, "capture_of_a_carrier": {"charge_before": 0, "captures": "hole", "zero_phonon_line_eV": 3.53, "relaxation_energy_eV": 1.97, "mean_phonon_energy_meV": 78, "huang_rhys_factor": 25.1, "classical_barrier_to_nonradiative_capture_eV": 0.31, "emission_peak_if_radiative_eV": 1.56, "emission_width_at_300_K_eV": 0.97}}, "structure": {"cell": {"a": 9.328, "b": 3.091, "c": 9.41}, "sites": [["Mg", "4c", 0.1017, 0.25, 0.1813], ["Mg", "4c", 0.1345, 0.25, 0.57], ["B", "4c", 0.173, 0.25, 0.87], ["O", "4c", 0.0285, 0.25, 0.8571], ["O", "4c", 0.2387, 0.25, 0.0025], ["O", "4c", 0.2569, 0.25, 0.7483], ["F", "4c", 0.0081, 0.25, 0.39]], "relaxed_in": "r²SCAN", "starting_structure": "a measured one from the Crystallography Open Database"}, "ground_state": {"method": "r²SCAN", "program": "our DFT code", "energy_above_hull_meV_per_atom": 4, "magnetic_order": "none"}, "notes_on_the_results": {"notes": ["Aligned by the mean electrostatic potential, HSE06's valence-band top lies 0.91 eV below r²SCAN's, and its conduction-band bottom 0.25 eV above r²SCAN's, whose gap is 5.38 eV with the supercell's settings. Unless it is said below, a deep level stays put while those edges move, so its depth changes by that edge's shift.", "At a charge of +1, it has 3 O at 1.53 to 1.56 Å, where B had 3 O at 1.35 to 1.39 Å. At a charge of 0, with one unpaired electron and 34% of the atoms' spin on one Si, it has 3 O at 1.58 to 1.62 Å, where B had 3 O at 1.35 to 1.39 Å, and lies 0.4 Å off the site. At a charge of −1, it has 3 O at 1.61 to 1.65 Å, where B had 3 O at 1.35 to 1.39 Å, and lies 0.5 Å off the site.", "These energies put the crystal 4 meV per atom above its competing phases of other formulas, which is within the functional's error, so it is taken as level with them, which narrows the chemical potentials' range or fixes them.", "At a charge of 0 the defect can capture a hole from the valence-band top, which frees 3.53 eV. The atoms then move, by 2.6 amu^½ Å in mass-weighted distance, and give 1.97 eV to phonons, so the emission peaks at 1.56 eV. Of that relaxation, 0.44 eV is the correction for the cell's size, mostly for the ions' polarisation beyond it. The motion and its forces are only those within the cell. By the forces that set off that motion, the phonons' mean energy is 78 meV, and so the Huang–Rhys factor is 25. That makes the band 0.93 eV wide at half its height in the cold, and 0.97 eV at 300 K. The two states' parabolas cross 0.31 eV up, which is the classical barrier to capture without light. Any error in HSE06's gap passes into these energies. Stiff modes rule the phonons' mean energy, so the Huang–Rhys factor is a lower bound. The hole is taken from its band's edge, though by this method it first traps itself in this crystal, by 1.24 eV, which would lower the zero-phonon line by as much. In our tests in GaN, this method's emission peaks were 0.15 to 0.9 eV too low.", "F₂ and O₂ are taken as no richer than at 1000 K and 1 bar, and all else is at 0 K. With the Fermi level less than 1.17 eV above the valence-band top, or less than 0.14 eV below the conduction-band bottom, its energy is below zero, so it would form until it had pushed the Fermi level back. The supercell's shape and volume were held, and the strain around this Si reaches its images, so the formation energies may be too high or too low.", "Only the nearest neighbours are listed, so longer bonds may be left out. HSE06 often makes so wide a gap too narrow, by a few tenths of an eV or, in the widest, by over 2 eV, so levels may lie further from one edge or both than is given, and one just inside the true gap may be missed. The edges' error also passes into the formation energies of charged states, and of those with a shallow or localised carrier."], "on_the_method": {"known_error": "Twenty donors' levels were 0.15 eV from measured ones on average, but the seven deeper than 0.1 eV were 0.4 off and the worst 1.4; formation energies were 0.5 eV off for Schottky and Frenkel pairs, nearly all in halides, and a like calculation of neutral oxygen vacancies was 0.8 eV off."}}, "run_times": {"this_property": ["Our DFT code, r²SCAN single point (28 atoms, 32 k-points): 9 s on 4 vCPUs (AMD EPYC).", "Our DFT code, HSE06 single point with band energies (28 atoms, 24 k-points, bands at 2 k-points): 66 s on 16 vCPUs (AMD EPYC).", "Our DFT code, r²SCAN single point with band energies (28 atoms, 108 k-points, bands at 4 k-points): 21 s on 4 vCPUs (AMD EPYC).", "Our DFT code, r²SCAN DFPT Γ-point phonons, permittivity and Born charges with their ground state (28 atoms, 32 k-points, further k-points of its own for the field's response): 67 s on 16 vCPUs (AMD EPYC).", "pydefect, finite-size charge corrections, 10 runs: 2 to 4 s each on 4 vCPUs (AMD EPYC), summing to 28 s.", "Its runs, timed or not, include those on the perfect crystal, and any on an element, but not those behind its hull of competing phases."]}}